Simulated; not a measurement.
{"material": "amorphous SiO₂/largely crystalline HfO₂ with an oxide layer of 75% Ti and 25% Lu", "family": "dipole layers between amorphous silica and largely crystalline hafnia", "design": {"dopant": "Ti", "codopant": "Lu", "share": 25}, "added_cations_1e14_per_cm2": {"Lu": 1.81, "Ti": 5.44}, "method": "Learned potentials made this structure. NEP89 quenched the two films, and PET-MAD relaxed them, and then, with every mass set to 25 u, melted the middle of the stack at 5000 K, held it at 3200 K for 4.5 ps, cooled it to 1400 K in 9 ps and then to 100 K, and relaxed it. r²SCAN at 500 eV (PAW, Γ point, dipole correction) then relaxed it for up to 12 steps, towards 0.12 eV/Å. Atoms tagged 0 stayed where the potentials put them, and those tagged 2 moved as one body. The undoped stacks' and crystalline oxides' values were calculated beforehand in the DFT code, with the same PAW files. A threshold shift is the vacuum step of a blank, which is the same stack with a layer of HfO₂, less this stack's.", "check_against_measurements": "This method missed its check: for six elements, differences between mean shifts were 0.32 V off, where 0.25 was allowed and predicting no change gives 0.44. That supports a large change's direction, and not its size. The other quantities are unchecked. No measured shift was compared for Lu. Measured with Ti alone, in other stacks: about +0.25 V for 1 nm of its oxide (Maeng et al., Applied Physics Letters 96, 082905, 2010).", "limits": "There is no silicon channel, gate metal or fixed charge, and the layer was put at the interface by hand. The potentials have no explicit long-range electrostatics. PET-MAD's energies favour large dipoles more than r²SCAN's do, so it probably exaggerates differences between layers. The slab's free faces can set its gap. The melt's height is fixed by an assumed volume for each oxide, which the added thickness mostly repeats.", "note": "This is one small glass. Its step scatters from glass to glass by 0.6 to 1.2 V, depending on the layer, so only the mean of many is a prediction. A state's shares are as the DFT code divides it among the atoms, and another division would give other shares.", "zero_of_the_shifts": "The blank only adds HfO₂ to HfO₂, which should shift nothing, yet its vacuum step lies 0.26 ± 0.05 V from that of the stack with no layer, for an unknown cause. So the zero of these shifts is unsure by about that much, and those from the blank were mostly more negative than the measured ones. This layer's mean shift is negative from the blank and positive from the stack with no layer, so the calculation doesn't show which way it moves a threshold.", "threshold_shift_of_all_cells_V": {"mean": -0.099, "standard_error": 0.064, "cells": 126, "mean_from_the_stack_with_no_layer": 0.167}, "r2SCAN": {"vacuum_step_hafnia_less_silica_eV": -0.602, "slab_gap_eV": 2.93, "highest_filled_state_shares": {"Si": 0.0, "O": 0.94, "Hf": 0.06, "Ti": 0.0, "Lu": 0.0}, "lowest_empty_state_shares": {"Si": 0.0, "O": 0.22, "Hf": 0.05, "Ti": 0.73, "Lu": 0.0}, "threshold_shift_V": -0.559, "largest_force_left_eV_per_angstrom": 0.076, "dopants": {"Lu": {"effective_coordination_number": 4.27, "oxygen_bond_angstrom": 2.182, "share_of_its_oxygens_on_Si": 0.8, "share_of_its_oxygens_on_Hf": 0.3}, "Ti": {"effective_coordination_number": 4.38, "oxygen_bond_angstrom": 1.876, "share_of_its_oxygens_on_Si": 0.3, "share_of_its_oxygens_on_Hf": 0.65}}, "Si_O_Si_bridges": 40, "oxygens_on_one_Si": 15, "O_O_bonds": 0}, "structure_from_the_learned_potentials": {"cell_angstrom": [10.5, 10.5, 29.0], "elements": "Si Si O O Si O Si O Si Si O O O O O O Si O O Si O O Si O O O O O Si O O O O Si O O Si Si O O Si O Si Si O O Si Si O O O O O O Si O O O O O O O Si O O Si O Si Si O O Si O O O O O O Hf O Hf O O O Hf O O O O O O O Hf O O Hf O O O Hf O Hf Hf Hf Hf O Hf O Hf Hf O Hf O O O O O Hf O O Hf Hf O O Hf Hf O O O O O O O O O Hf Hf O O O Hf O Hf Hf Ti Ti O O Lu O O O O O O O Ti Ti Lu O O Ti O O Ti O O", "tags": "01010000111000011101111001001111111001100001110001010110001110011110111022211112211121111122122211112122122121122121211221212111121112221121111211111111111111111111111", "positions_angstrom": [[4.026, 0.804, 6.0], [9.214, 3.787, 10.493], [7.85, 9.579, 5.154], [3.581, 6.368, 11.279], [6.425, 9.243, 5.911], [7.815, 1.216, 8.367], [9.622, 6.257, 5.829], [5.628, 2.714, 8.647], [2.924, 9.159, 13.314], [2.943, 1.494, 12.333], [1.101, 1.909, 14.986], [0.784, 2.546, 5.309], [5.471, 4.987, 5.36], [0.204, 5.222, 5.128], [9.85, 6.064, 7.448], [4.306, 6.671, 8.729], [7.031, 2.251, 9.309], [1.922, 9.963, 9.379], [6.724, 6.075, 7.421], [5.781, 6.06, 8.737], [10.295, 4.557, 9.575], [9.839, 2.529, 11.225], [10.021, 5.793, 14.835], [9.876, 7.841, 5.482], [8.093, 5.905, 5.319], [6.515, 0.769, 13.236], [2.8, 4.302, 5.248], [1.184, 4.244, 7.321], [8.547, 6.272, 12.258], [6.783, 1.557, 10.739], [1.754, 6.078, 9.055], [2.76, 2.156, 8.811], [8.537, 1.355, 17.224], [4.02, 3.233, 8.728], [6.274, 5.608, 10.132], [3.598, 0.368, 7.533], [8.024, 10.09, 8.277], [3.211, 5.908, 9.803], [8.855, 7.36, 11.085], [4.524, 2.376, 5.844], [1.084, 0.961, 5.612], [5.212, 10.276, 5.527], [9.383, 9.387, 5.723], [8.965, 8.966, 11.096], [0.917, 3.057, 19.689], [4.376, 1.391, 11.59], [1.238, 4.073, 5.709], [2.177, 0.593, 8.322], [4.113, 4.438, 7.501], [3.03, 0.332, 13.546], [6.049, 7.687, 5.513], [3.7, 4.292, 9.912], [2.629, 0.649, 5.131], [8.201, 9.491, 9.754], [5.644, 3.216, 14.37], [6.734, 9.429, 7.513], [9.28, 9.691, 7.329], [1.032, 0.646, 7.2], [7.983, 3.517, 9.465], [2.43, 2.914, 12.788], [2.616, 9.022, 11.721], [10.432, 10.447, 5.03], [4.257, 4.004, 5.943], [0.029, 9.344, 10.992], [7.062, 6.439, 12.816], [1.508, 9.883, 10.937], [8.714, 6.233, 15.684], [0.467, 5.274, 8.341], [5.911, 1.669, 12.073], [8.714, 4.775, 11.666], [1.641, 0.906, 11.505], [6.55, 6.152, 5.826], [5.192, 9.899, 23.158], [7.658, 8.48, 21.815], [2.643, 10.023, 23.271], [5.762, 6.642, 19.476], [2.961, 8.195, 18.233], [1.081, 10.246, 19.424], [4.799, 1.446, 19.193], [10.166, 10.05, 23.314], [9.494, 1.476, 22.961], [5.918, 3.226, 12.697], [0.336, 8.099, 17.455], [10.201, 4.164, 14.673], [9.261, 4.813, 22.828], [3.072, 1.392, 17.666], [9.389, 8.877, 14.956], [6.188, 3.18, 19.224], [8.913, 10.046, 19.116], [10.42, 4.891, 21.203], [2.754, 6.68, 23.199], [7.682, 4.628, 21.644], [4.814, 8.443, 19.096], [0.258, 3.139, 23.108], [8.127, 6.506, 23.289], [6.414, 10.084, 21.588], [6.269, 10.17, 19.555], [3.753, 9.923, 15.961], [5.606, 8.888, 17.381], [2.183, 3.308, 18.092], [5.222, 1.424, 21.352], [9.758, 4.584, 19.155], [3.897, 8.362, 22.709], [1.587, 3.135, 21.582], [9.688, 8.046, 19.094], [2.41, 8.389, 21.295], [1.299, 10.086, 21.665], [3.279, 5.263, 18.173], [3.949, 1.176, 22.962], [2.947, 1.276, 15.555], [0.946, 6.736, 19.499], [9.319, 8.155, 22.866], [0.067, 6.566, 23.17], [5.14, 8.424, 21.13], [2.488, 4.927, 21.354], [9.168, 1.438, 14.282], [5.475, 1.866, 23.97], [7.298, 10.18, 17.665], [8.148, 8.242, 17.56], [8.345, 3.086, 23.67], [6.623, 6.454, 21.771], [4.982, 4.785, 19.23], [7.733, 0.996, 22.24], [8.838, 2.848, 19.604], [4.017, 5.063, 22.863], [7.078, 3.044, 17.358], [5.618, 4.615, 17.179], [8.779, 6.316, 19.424], [2.987, 3.642, 16.183], [3.173, 3.14, 23.032], [10.332, 8.376, 21.196], [3.644, 3.11, 19.52], [5.938, 1.288, 17.526], [5.246, 6.892, 23.145], [2.427, 1.271, 21.44], [1.38, 6.59, 21.6], [9.861, 2.503, 15.972], [6.931, 3.086, 15.318], [5.705, 4.419, 23.65], [1.33, 10.148, 16.457], [1.731, 6.574, 17.567], [5.153, 4.966, 21.251], [9.959, 1.311, 19.119], [6.534, 2.933, 22.73], [7.862, 7.833, 15.801], [2.303, 9.997, 18.083], [4.236, 8.397, 13.807], [0.794, 6.584, 15.544], [5.344, 5.515, 12.154], [8.414, 9.605, 12.46], [7.267, 9.863, 15.563], [10.373, 1.166, 21.245], [4.559, 2.101, 14.729], [3.492, 6.787, 16.089], [0.755, 4.792, 17.726], [8.867, 3.936, 17.242], [4.613, 8.32, 15.677], [8.04, 0.029, 14.005], [0.332, 2.703, 13.054], [6.171, 7.373, 15.397], [4.942, 4.729, 14.42], [4.168, 5.034, 16.12], [0.528, 2.044, 17.526], [9.777, 6.39, 13.34], [0.538, 8.668, 15.555], [3.75, 10.23, 19.382], [1.578, 8.749, 14.082]]}, "structure_after_r2SCAN": {"cell_angstrom": [10.5, 10.5, 29.0], "elements": "Si Si O O Si O Si O Si Si O O O O O O Si O O Si O O Si O O O O O Si O O O O Si O O Si Si O O Si O Si Si O O Si Si O O O O O O Si O O O O O O O Si O O Si O Si Si O O Si O O O O O O Hf O Hf O O O Hf O O O O O O O Hf O O Hf O O O Hf O Hf Hf Hf Hf O Hf O Hf Hf O Hf O O O O O Hf O O Hf Hf O O Hf Hf O O O O O O O O O Hf Hf O O O Hf O Hf Hf Ti Ti O O Lu O O O O O O O Ti Ti Lu O O Ti O O Ti O O", "tags": "01010000111000011101111001001111111001100001110001010110001110011110111022211112211121111122122211112122122121122121211221212111121112221121111211111111111111111111111", "positions_angstrom": [[4.026, 0.804, 6.0], [9.191, 3.812, 10.494], [7.85, 9.579, 5.154], [3.511, 6.432, 11.236], [6.425, 9.243, 5.911], [7.815, 1.216, 8.367], [9.622, 6.257, 5.829], [5.628, 2.714, 8.647], [2.58, 9.332, 13.331], [2.674, 1.658, 12.255], [0.665, 2.156, 15.038], [0.784, 2.546, 5.309], [5.471, 4.987, 5.36], [0.204, 5.222, 5.128], [9.85, 6.064, 7.448], [4.303, 6.682, 8.699], [7.016, 2.251, 9.336], [1.868, 9.899, 9.306], [6.724, 6.075, 7.421], [5.781, 6.079, 8.74], [10.306, 4.512, 9.561], [9.702, 2.536, 11.283], [9.672, 6.033, 14.908], [9.876, 7.841, 5.482], [8.093, 5.905, 5.319], [6.189, 0.801, 13.241], [2.8, 4.302, 5.248], [1.184, 4.244, 7.321], [8.459, 6.358, 12.245], [6.646, 1.695, 10.81], [1.736, 6.099, 9.032], [2.765, 2.162, 8.8], [7.987, 1.55, 17.274], [4.023, 3.239, 8.73], [6.243, 5.637, 10.15], [3.598, 0.368, 7.533], [8.024, 10.09, 8.277], [3.194, 5.933, 9.764], [8.749, 7.473, 11.11], [4.524, 2.376, 5.844], [1.084, 0.961, 5.612], [5.212, 10.276, 5.527], [9.383, 9.387, 5.723], [8.826, 9.085, 11.129], [0.188, 3.307, 19.687], [4.166, 1.624, 11.614], [1.238, 4.073, 5.709], [2.177, 0.593, 8.322], [4.113, 4.438, 7.501], [2.647, 0.515, 13.489], [6.049, 7.687, 5.513], [3.689, 4.32, 9.902], [2.629, 0.649, 5.131], [8.07, 9.526, 9.762], [5.327, 3.321, 14.499], [6.734, 9.429, 7.513], [9.28, 9.691, 7.329], [1.032, 0.646, 7.2], [7.951, 3.541, 9.485], [2.096, 3.041, 12.757], [2.358, 9.091, 11.745], [10.432, 10.447, 5.03], [4.257, 4.004, 5.943], [-0.138, 9.53, 10.949], [6.963, 6.422, 12.795], [1.371, 9.972, 10.843], [8.347, 6.501, 15.688], [0.467, 5.274, 8.341], [5.705, 1.802, 12.108], [8.825, 4.869, 11.685], [1.588, 1.031, 11.221], [6.55, 6.152, 5.826], [4.295, 10.117, 23.223], [6.761, 8.698, 21.88], [1.746, 10.241, 23.336], [5.133, 6.855, 19.648], [2.371, 8.385, 18.298], [0.316, 10.458, 19.494], [4.113, 1.651, 19.204], [9.268, 10.269, 23.379], [8.597, 1.694, 23.026], [5.739, 3.319, 12.836], [-0.11, 8.452, 17.523], [9.808, 4.411, 14.779], [8.364, 5.032, 22.893], [2.488, 1.57, 17.673], [9.0, 9.157, 14.964], [5.477, 3.33, 19.404], [8.208, 10.279, 19.152], [9.53, 5.099, 21.249], [1.857, 6.898, 23.264], [6.785, 4.846, 21.709], [4.202, 8.656, 19.134], [-0.639, 3.357, 23.172], [7.23, 6.724, 23.354], [5.517, 10.302, 21.653], [5.534, 10.357, 19.61], [3.355, 10.099, 15.869], [5.074, 9.044, 17.425], [1.564, 3.484, 18.078], [4.325, 1.642, 21.417], [9.178, 4.881, 19.087], [3.0, 8.58, 22.774], [0.69, 3.353, 21.647], [9.061, 8.298, 19.071], [1.513, 8.608, 21.36], [0.402, 10.304, 21.73], [2.696, 5.495, 18.24], [3.052, 1.394, 23.027], [2.509, 1.439, 15.553], [0.221, 6.876, 19.509], [8.422, 8.373, 22.931], [-0.83, 6.784, 23.235], [4.228, 8.657, 21.185], [1.59, 5.146, 21.419], [8.736, 1.644, 14.287], [4.578, 2.084, 24.035], [6.687, 10.387, 17.663], [7.633, 8.479, 17.54], [7.448, 3.304, 23.735], [5.726, 6.672, 21.836], [4.328, 4.97, 19.311], [6.836, 1.214, 22.305], [8.054, 3.146, 19.413], [3.12, 5.281, 22.928], [6.61, 3.243, 17.634], [5.133, 4.81, 17.323], [8.145, 6.562, 19.285], [2.568, 3.844, 16.255], [2.276, 3.358, 23.097], [9.452, 8.551, 21.243], [2.953, 3.315, 19.533], [5.387, 1.524, 17.616], [4.349, 7.11, 23.21], [1.53, 1.49, 21.505], [0.484, 6.808, 21.666], [9.284, 2.734, 15.991], [6.562, 3.198, 15.511], [4.808, 4.637, 23.714], [0.942, 10.39, 16.413], [1.193, 6.78, 17.637], [4.247, 5.198, 21.312], [9.249, 1.566, 19.116], [5.637, 3.151, 22.795], [7.434, 8.069, 15.783], [1.587, 10.154, 18.198], [3.882, 8.546, 13.81], [0.412, 6.842, 15.648], [5.203, 5.553, 12.18], [8.222, 9.744, 12.458], [6.837, 10.063, 15.576], [9.483, 1.447, 21.288], [4.178, 2.251, 14.785], [3.11, 6.969, 16.144], [0.211, 5.003, 17.684], [8.361, 4.19, 17.205], [4.191, 8.496, 15.671], [7.746, 0.155, 14.014], [0.023, 3.029, 13.16], [5.781, 7.552, 15.394], [4.634, 4.844, 14.504], [3.76, 5.216, 16.15], [-0.076, 2.208, 17.554], [9.599, 6.598, 13.394], [0.15, 8.916, 15.564], [3.031, 10.423, 19.406], [1.22, 8.95, 14.104]]}, "run_times": ["melt and quench of 2 cells with the learned potential PET-MAD, 64 runs (167 atoms): 2,076 to 5,847 s each on 4 vCPUs (AMD EPYC, Intel Xeon).", "r²SCAN relaxation, 128 runs (167 atoms): 122 to 1,165 s each on 16 vCPUs (AMD EPYC, Intel Xeon).", "HSE06 single point, 4 runs (167 atoms): 754 to 1,381 s each on 16 vCPUs (Intel Xeon)."]}